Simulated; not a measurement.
{"fragment": "IrF6", "formula": "IrF6", "covered_by": "I*, 12 in the cell, or 7.6 a nm²", "face": "IrSi(011)", "about": "Part of a network of reactions for the thermal atomic layer deposition of IrSi on itself. The slab was cut from the crystal at rev-vdW-DF2's lattice (a = 5.556, b = 3.295, c = 6.265 Å), and is 7.4 Å thick, with its lowest 50% of atoms held and Si outermost. In rev-vdW-DF2 it had the lowest surface energy, by only 1 to 3%, of 38 endings of 9 low-index faces that aren't polar, each in its smallest cell, at chemical potentials midway between those of the film's equilibria with its two neighbouring solids. In rev-vdW-DF2's tests of this slab with Cl, CO and an adatom, a finer k-mesh than the energies' moved an energy of adsorption by up to 0.03 eV (1.6%), and more held layers by 0.07 eV (4.1%), where the percentages are of those energies' mean size.", "method": "Plane-wave PAW DFT in our DFT code. rev-vdW-DF2 made the structures and vibrations, from starts that learned potentials proposed, and r²SCAN+rVV10, optB88-vdW and RPBE are single points on those structures. optB88-vdW is close kin to rev-vdW-DF2, so their agreement shows little. RPBE has no dispersion, so it binds large fragments too weakly, to the slab and to each other. A star marks what is adsorbed. Energies are electronic, with no zero-point energy unless they say so. PET-MAD ran with D3 dispersion. The slab is Ir48Si48, with its lowest 48 atoms held, in a cell of 1.57 nm² by 27.5 Å, with a dipole correction. Its k-mesh is 2×2 shifted for structures and 2×2 shifted for energies, which are extrapolated from a Gaussian smearing of 0.2 eV. Each energy had a search for lower electronic states. rev-vdW-DF2's also tested for a magnet, and the other methods have spin only where it found one. In a bond or a structure the slab's atoms are marked (s) and the layer's (l), and z is from the slab's highest atom under the layer alone. Atoms count as bonded within 1.22 times the sum of their covalent radii plus 0.1 Å, and hollows of different stacking aren't told apart. Wavenumbers are with the slab held still, so by the reduced mass the stretch of a bond to one of its atoms is too low, by up to about half where that atom is much the lighter. The layer is held still too, so the stretch of a heavy atom's bond to one of its light atoms can be several times too low. The layer's copies are spectators, and whatever the equation names is added to them. Every structure has that same count, which stay whole on the slab but are arranged anew, and its energy is taken against the layer alone, as its own search arranged it, which needn't be the lowest way. What is added can squeeze the spectators into the rest of a small cell, which can cost more than on a wide face at this coverage. Only a metal atom that is added, bare or in a complex, may bond to spectators, and not if one of its ligands is their like. Any other bond to one counts as another species, and so as another step. Whether such a layer would form, or last at a process's temperature, isn't tested here.", "the_layer_alone_in_rev-vdW-DF2": {"copies_by_their_bonds": {"I to 2 Ir and 1 Si": 8, "I to 1 Si": 4}}, "known_errors": ["Against 9 binding energies of H, O and small molecules on Ru, Rh and Ir, derived from measurements, the mean absolute error was 0.33 eV (29% of the mean size) in rev-vdW-DF2, 0.49 (43%) in r²SCAN+rVV10, 0.33 (29%) in optB88-vdW and 0.29 (25%) in RPBE. In rev-vdW-DF2, all of them were too strong. RPBE's error is mostly that of NH₃ and two alkanes, which it binds too weakly or not at all. In rev-vdW-DF2, 7 differences between them of over 0.2 eV (0.61 on average) were 25% off, and 100% had the right sign. So rev-vdW-DF2 missed our pass mark (0.2 eV and 25%, with differences under 50% off and 85% right in sign). Trends between faces are barely tested. No measured case had a halogen, a precursor or a large ligand, or was on Mo or a compound.", "In all 26 whole reactions that were checked against tabulated enthalpies (of metal halides, carbonyls and RuO₄), all four methods put the way from the gaseous precursor to the film too far uphill, by a mean 1.6 to 1.9 eV a molecule (47% to 57% of the mean size). Their spread doesn't show this error, and how it's shared among the steps is unknown.", "That check is of clean faces. Among spectators only two values were checked, water's binding among O on Ru and CO's barrier to burning among O on Rh (with 0.44 of a layer, against the measured 0.5), and the mean absolute error was 0.18 eV (20% of the mean size) in rev-vdW-DF2, 0.33 (37%) in r²SCAN+rVV10, 0.18 (21%) in optB88-vdW and 0.27 (30%) in RPBE. These are too few for a pass.", "A lower arrangement may exist. A fragment that is no step's reactant has seldom had such a start.", "Of 161 random states and tops on covered faces, a search twice as long from another seed found one lower by over 0.1 eV for 29 (18%), by 1.12 eV at most, and only a higher one for 25. It found one for 1 of the 2 that had none.", "In 14 random cases with no spin in the narrower cells, VASP's r²SCAN+rVV10 gave the saddles' heights over their two ends within 0.008 eV of this program's on average (1.0% of their mean size), and 0.04 eV at worst."], "search": "The learned potential PET-MAD relaxed 56 starts, and then 32 changes to the lowest. The starts brought the free molecule down onto the layer or into a hole in it, or took its poses from the clean face, so a lower form may lie behind a barrier. Some were set aside, as two spectators came within bonding distance (17 starts). Another learned potential relaxed the lowest again. DFT relaxed 4 of the proposed structures.", "reaction": "IrF6(g) → IrF6*", "its_energy_eV": {"covered": {"rev-vdW-DF2": -2.43, "r²SCAN+rVV10": -2.86, "optB88-vdW": -2.46, "RPBE": -0.46, "range": "2.40 eV, 117% of their mean size (0.43 eV without RPBE)", "signs": "agree"}, "clean": {"rev-vdW-DF2": -4.36, "r²SCAN+rVV10": -4.87, "optB88-vdW": -4.59, "RPBE": -3.42}}, "rise_from_the_clean_face_eV": {"rev-vdW-DF2": 1.93, "r²SCAN+rVV10": 2.01, "optB88-vdW": 2.13, "RPBE": 2.96, "range": "1.03 eV, 46% of their mean size (0.20 eV without RPBE)", "signs": "agree"}, "in_rev-vdW-DF2": {"bonded": "F to 1 Si (×2)", "bonded_on_the_clean_face": "F to 1 Si (×2)", "bonds_to_the_slab_Å": {"F2–Si(s)": [1.71], "F4–Si(s)": [1.7]}, "own_bonds_Å": {"Ir1–F2": 2.19, "Ir1–F3": 1.9, "Ir1–F4": 2.2, "Ir1–F5": 1.93, "Ir1–F6": 1.98, "Ir1–F7": 1.91}, "bader_charge_e": -2.14, "bader_charges_e": {"Ir1": 1.82, "F2": -0.83, "F3": -0.54, "F4": -0.82, "F5": -0.58, "F6": -0.64, "F7": -0.55}, "work_function_eV": {"the_layer_alone": 4.92, "with_it": 5.77}, "moment_of_the_cell_μB": 0.57, "to_the_nearest_spectators_Å": ["F2–I(l) 2.98", "F6–I(l) 2.99", "F6–I(l) 3.08"], "structure_Å": "Ir1 0.00 0.00 2.66; F2 -1.68 -0.80 1.52; F3 -0.43 -1.56 3.67; F4 0.69 1.76 1.54; F5 -1.05 1.11 3.83; F6 1.01 -1.07 1.34; F7 1.58 0.46 3.62; Si(s) -1.79 -0.71 -0.19; Si(s) 0.75 1.92 -0.15; I(l) -2.87 1.93 1.37; I(l) 3.83 -0.11 1.51; I(l) -0.31 -3.85 1.25"}, "doubts": ["Some of these results are doubtful; see the notes after them."], "notes_on_the_results": {"doubts": ["On PET-MAD 21 of 112 starts of IrF6* on the clean face broke up, so it may split as it lands. Its state is only the lowest that stayed whole."]}, "run_times": ["a search for a fragment's layers with the learned potential PET-MAD (116 atoms): 2,342 s on 16 vCPUs (AMD EPYC).", "anneals by molecular dynamics, and relaxations with a learned potential, and not DFT (108 atoms): 146 s on one shared H100.", "relaxations with a learned potential, and not DFT, 2 runs (108 to 115 atoms): 1 s each on one shared H100.", "rev-vdW-DF2 relaxation of a slab in our DFT code, 7 runs (108 to 115 atoms): 189 to 784 s each on 16 vCPUs (AMD EPYC, Intel Xeon).", "rev-vdW-DF2 single point on a slab in our DFT code, with a search for lower electronic states, 4 runs (108 to 115 atoms): 98 to 498 s each on 16 vCPUs (AMD EPYC, Intel Xeon).", "a search for a fragment's poses with the learned potential PET-MAD (103 atoms): 620 s on 16 vCPUs (AMD EPYC).", "a search for a fragment's poses among spectators with the learned potential PET-MAD (115 atoms): 382 s on 16 vCPUs (Intel Xeon).", "r²SCAN+rVV10 single point on a slab in our DFT code, with a search for lower electronic states, 2 runs (108 to 115 atoms): 398 to 923 s each on 16 vCPUs (Intel Xeon).", "optB88-vdW single point on a slab in our DFT code, with a search for lower electronic states, 2 runs (108 to 115 atoms): 51 to 1,328 s each on 16 vCPUs (AMD EPYC, Intel Xeon).", "RPBE single point on a slab in our DFT code, with a search for lower electronic states, 2 runs (108 to 115 atoms): 45 to 323 s each on 16 vCPUs (AMD EPYC, Intel Xeon).", "rev-vdW-DF2 force constants of an adsorbate by finite differences in our DFT code, 2 runs (115 atoms): 775 to 1,357 s each on 16 vCPUs (AMD EPYC)."]}